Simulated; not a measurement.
{"step": "Al(iPr-amd)(C2H5)2* → Al(C2H5)2* + iPr-amd*", "abbreviations": {"iPr-amd": "N,N'-diisopropylacetamidinate, C8H17N2"}, "face": "η₂-CuAl(001)", "about": "Part of a network of reactions for the thermal atomic layer deposition of CuAl on itself. The slab was cut from the crystal at rev-vdW-DF2's lattice (a = 12.064, b = 4.085, c = 6.914 Å), and is 11.3 Å thick, with its lowest 70% of atoms held and Al and Cu outermost. That cell is monoclinic, with β = 124.9°. In rev-vdW-DF2 it had the lowest surface energy of 43 endings of 6 low-index faces that aren't polar, each in its smallest cell, at chemical potentials midway between those of the film's equilibria with its two neighbouring solids. In rev-vdW-DF2's tests of this slab with Cl, CO and an adatom, a finer k-mesh than the energies' moved an energy of adsorption by up to 0.02 eV (1.6%), a wider cell (where the site was the same) by 0.01 eV (1.1%), and more held layers by 0.05 eV (3.6%), where the percentages are of those energies' mean size. The film is taken to be this form of the crystal, though it may grow in another, or be amorphous.", "method": "Plane-wave PAW DFT in our DFT code. rev-vdW-DF2 made the structures and vibrations, from starts that learned potentials proposed, and r²SCAN+rVV10, optB88-vdW and RPBE are single points on those structures. optB88-vdW is close kin to rev-vdW-DF2, so their agreement shows little, and RPBE has no dispersion, so it binds large fragments too weakly. A star marks what is adsorbed. Each fragment is alone in its cell on a clean face, where a film that grows is crowded and rough. Energies are electronic, with no zero-point energy unless they say so. The slab is Al72Cu66, with its lowest 96 atoms held, in a cell of 1.48 nm² by 30 Å, with a dipole correction. Its k-mesh is 2×2 shifted for structures and 3×3 shifted for energies, which are extrapolated from a Gaussian smearing of 0.2 eV. Each energy had a search for lower electronic states. rev-vdW-DF2's also tested for a magnet, and the other methods have spin only where it found one. Wavenumbers are with the slab held still, so by the reduced mass the stretch of a bond to one of its atoms is too low, by up to about half where that atom is much the lighter. Reactants and products are each at their lowest found, and apart, from runs that aren't among those timed here. Free molecules and solids were relaxed in rev-vdW-DF2 too, in cells and meshes of their own, and each method has one cutoff for them and the slab. Atoms count as bonded within 1.22 times the sum of their covalent radii plus 0.1 Å, and hollows of different stacking aren't told apart.", "search": "The learned potential PET-MAD began 32 scans, and refined the lowest, which it also tried at 24 other places. Another learned potential climbed from 32 copies of the lowest tops. DFT tried 4 of the lowest paths, and a lower one may exist. Moves between sites and conformers are taken to be faster than the step. One calculator jumped between all these structures, which is the likely cause of any warning on its trajectory's energy.", "known_errors": ["Against 15 barriers of small molecules on Ru, Rh, Ir and NiAl, derived from measurements (three are those of functionals that match molecular beams, one of them RPBE), the mean absolute error was 0.41 eV (46% of the mean size) in rev-vdW-DF2, 0.50 (55%) in r²SCAN+rVV10, 0.35 (39%) in optB88-vdW and 0.16 (18%) in RPBE. On average rev-vdW-DF2 put the 7 from the gas 0.56 eV (77%) too low, the 5 splittings on the surface 0.29 eV (31%) too low and the 3 recombinations 0.28 eV (22%) too high. In rev-vdW-DF2, 29 differences between them of over 0.2 eV (0.87 on average) were 58% off, and 86% had the right sign. So rev-vdW-DF2 missed our pass mark (0.2 eV and 25%, with differences under 50% off and 85% right in sign). RPBE met it. Trends between faces are barely tested. No measured case had a halogen, a precursor or a large ligand, or was on Mo or a silicide.", "In all 26 whole reactions that were checked against tabulated enthalpies (of metal halides, carbonyls and RuO₄), all four methods put the way from the gaseous precursor to the film too far uphill, by a mean 1.6 to 1.9 eV a molecule (47% to 57% of the mean size). Their spread doesn't show this error, and how it's shared among the steps is unknown.", "A random 162 steps were searched again on PET-MAD alone, about three times as hard and from another seed. In rev-vdW-DF2 its top was over 0.1 eV lower (about 14% of a typical barrier) in 24, and that much higher in 11. Only 10 of the lower ones were converged saddles that lead to the products, and those were at most 0.5 eV lower.", "As a test of the program alone, VASP made r²SCAN+rVV10 single points on the same structures for 1099 steps of smaller fragments without spin. Its barriers differed from our DFT code's by a mean 0.004 eV (0.6% of their mean size), and by at most 0.03."], "outcome": "The top is a saddle that was converged on DFT's forces, with a negative curvature along its mode. DFT relaxations from its two sides gave the structures before and after it. Those could stop at 0.05 eV/Å, so either may be a shelf and no true minimum.", "top_above_the_reactants_eV": {"rev-vdW-DF2": 0.08, "r²SCAN+rVV10": 0.01, "optB88-vdW": 0.15, "RPBE": -0.24, "range": "0.39 eV, 325% of their mean size (0.14 eV without RPBE)"}, "top_above_the_free_molecule_eV": {"rev-vdW-DF2": -1.17, "r²SCAN+rVV10": -1.3, "optB88-vdW": -1.36, "RPBE": 1.03, "range": "2.39 eV, 197% of their mean size (0.19 eV without RPBE)", "signs": "differ, but only by RPBE's"}, "reaction_energy_eV": {"rev-vdW-DF2": -0.57, "r²SCAN+rVV10": -0.67, "optB88-vdW": -0.43, "RPBE": -1.21, "range": "0.78 eV, 108% of their mean size (0.24 eV without RPBE)", "signs": "agree"}, "rates": {"about": "By transition-state theory, at kT/h over the highest in free energy of the top and the two sides, with no tunnelling, diffusion or count of equivalent paths. Where two fragments meet, a constant is per site, and is to be multiplied by both coverages. The adsorbate's atoms vibrate harmonically on a rigid slab, with imaginary modes and those under 50 cm⁻¹ raised to that, which understates the entropy of what is loosely bound.", "°C": [200, 300, 400], "forward": {"rev-vdW-DF2_zero_point_change_to_the_top_eV": 0.01, "rev-vdW-DF2_prefactor_over_the_top_at_300_°C_per_s": "1.4e+14", "log10_rate_constant_per_s": {"rev-vdW-DF2": [13.0, 13.1, 13.1], "r²SCAN+rVV10": [13.0, 13.1, 13.1], "optB88-vdW": [12.3, 12.7, 13.0], "RPBE": [13.0, 13.1, 13.1], "range": [0.7, 0.4, 0.1], "range_without_RPBE": [0.7, 0.4, 0.1]}}, "backward": {"rev-vdW-DF2_zero_point_change_to_the_top_eV": 0.01, "rev-vdW-DF2_prefactor_over_the_top_at_300_°C_per_s": "4.7e+11", "log10_rate_constant_per_s": {"rev-vdW-DF2": [4.6, 5.6, 6.4], "r²SCAN+rVV10": [3.5, 4.7, 5.6], "optB88-vdW": [5.5, 6.6, 7.3], "RPBE": [-2.2, 0.0, 1.6], "range": [7.7, 6.6, 5.7], "range_without_RPBE": [2.0, 1.9, 1.7]}}, "from_the_gas": {"about": "Of an ideal gas that is trapped at every collision, and then either leaves or takes this step, on 15 sites a nm².", "collisions_per_site_and_s_at_10_Pa": [5400.0, 4900.0, 4500.0], "log10_chance_per_collision": {"rev-vdW-DF2": [0.0, 0.0, -0.5], "r²SCAN+rVV10": [0.0, 0.0, -0.2], "optB88-vdW": [0.0, 0.0, 0.0], "RPBE": [-23.6, -21.1, -19.3], "range": [23.6, 21.1, 19.3], "range_without_RPBE": [0.0, 0.0, 0.5]}}}, "in_rev-vdW-DF2": {"apart": {"Al(iPr-amd)(C2H5)2*": "C to 1 Al; N to 1 Al (×2)", "Al(C2H5)2*": "Al to 3 Al and 2 Cu; C to 1 Al", "iPr-amd*": "N to 1 Al (×2)"}, "along_the_path": {"before": {"eV_against_the_top_on_the_structures_mesh": -0.01, "parting_Al1–N32_Å": 2.29, "bonded": "Al to 1 Al and 1 Cu; N to 1 Al (×2)"}, "top": {"eV_against_the_top_on_the_structures_mesh": 0.0, "parting_Al1–N32_Å": 2.58, "bonded": "Al to 1 Al and 1 Cu; N to 1 Al (×2)"}, "after": {"eV_against_the_top_on_the_structures_mesh": -0.5, "parting_Al1–N32_Å": 4.85, "bonded": "Al to 3 Al and 2 Cu; C to 1 Al; N to 1 Al (×2)"}}, "at_the_top": {"bonds_to_the_slab_Å": {"Al1–Cu(s)": [2.39], "Al1–Al(s)": [3.13], "N21–Al(s)": [1.99], "N32–Al(s)": [2.03]}, "own_bonds_Å": {"Al1–C2": 2.01, "C2–C5": 1.54, "Al1–C9": 2.0, "C9–C12": 1.54, "C16–C20": 1.51, "C20–N21": 1.33, "N21–C22": 1.5, "C22–C24": 1.53, "C22–C28": 1.53, "C20–N32": 1.38, "N32–C33": 1.52, "C33–C35": 1.53, "C33–C39": 1.54}, "bader_charge_e": -0.54, "bader_charges_e": {"Al1": 2.03, "C2": -0.63, "C5": 0.02, "C9": -0.63, "C12": 0.02, "C16": 0.02, "C20": 0.97, "N21": -1.33, "C22": 0.28, "C24": 0.02, "C28": 0.03, "N32": -1.36, "C33": 0.28, "C35": 0.01, "C39": 0.02}, "work_function_eV": {"clean": 4.1, "with_it": 3.27}, "d_band_centre_of_the_bonded_atoms_when_clean_eV": -3.42, "largest_move_of_a_slab_atom_Å": 0.54, "wavenumbers_cm-1": "58i 33 52 65 70 77 85 97 104 113 116 123 127 146 153 161 166 178 186 192 199 208 219 224 240 266 291 299 314 321 350 390 415 435 437 480 523 560 563 598 604 636 703 745 789 863 883 893 900 904 906 922 925 930 935 967 969 979 998 1012 1091 1106 1112 1126 1139 1151 1157 1161 1205 1220 1265 1287 1296 1335 1342 1348 1354 1356 1363 1366 1373 1383 1392 1399 1414 1418 1419 1424 1427 1434 1434 1442 1442 1448 1448 1450 1463 1472 1503 2737 2802 2885 2891 2894 2900 2912 2933 2934 2937 2942 2944 2949 2956 2972 2976 2977 2981 2994 3005 3008 3012 3021 3023 3067 3071 3142", "structure_Å": "Al1 0.00 0.00 2.33; C2 -1.20 -1.27 3.33; H3 -1.04 -1.12 4.42; H4 -0.97 -2.33 3.13; C5 -2.69 -1.01 3.03; H6 -2.90 -1.17 1.95; H7 -2.99 0.03 3.26; H8 -3.35 -1.68 3.59; C9 0.29 1.71 3.33; H10 0.91 1.55 4.23; H11 0.84 2.44 2.71; C12 -1.05 2.32 3.76; H13 -1.60 1.66 4.44; H14 -0.92 3.29 4.27; H15 -1.71 2.52 2.89; C16 3.23 0.05 4.37; H17 2.27 -0.24 4.82; H18 3.98 -0.69 4.68; H19 3.51 1.01 4.79; C20 3.10 0.09 2.87; N21 3.63 1.11 2.19; C22 4.37 2.22 2.88; H23 4.75 2.81 2.02; C24 5.65 1.78 3.60; H25 6.32 2.65 3.69; H26 6.18 1.01 3.00; H27 5.49 1.38 4.61; C28 3.51 3.23 3.63; H29 4.15 4.07 3.93; H30 3.02 2.84 4.54; H31 2.72 3.62 2.97; N32 2.40 -0.93 2.26; C33 2.42 -2.30 2.92; H34 1.81 -2.90 2.21; C35 3.82 -2.91 2.91; H36 3.78 -3.95 3.29; H37 4.22 -2.95 1.89; H38 4.53 -2.35 3.53; C39 1.76 -2.52 4.29; H40 1.41 -3.57 4.32; H41 0.89 -1.88 4.46; H42 2.46 -2.39 5.13; Al(s) 2.02 -1.23 0.29; Cu(s) -0.14 0.08 -0.05; Al(s) 4.01 1.38 0.26"}}, "notes": ["Whatever has over nine atoms other than H is in a wider cell than the rest. Each energy is taken against its own cell's clean slab.", "In RPBE the reactant lies above the free molecule at this structure, so that method's rates here mean little.", "No barrier was sought between the gas and its adsorbed state.", "In RPBE the top lies below the reactants or the products, so the barrier is only the rise to the higher of those."], "run_times": ["a search for a fragment's poses with the learned potential PET-MAD (180 atoms): 2,991 s on 16 vCPUs (Intel Xeon).", "a search for a step's saddles with the learned potential PET-MAD (180 atoms): 1,651 s on 16 vCPUs (Intel Xeon).", "rev-vdW-DF2 search for a saddle and its ends in our DFT code, with the learned potential PET-MAD choosing the steps, 2 runs (180 atoms): 3,283 to 4,008 s each on 16 vCPUs (Intel Xeon).", "rev-vdW-DF2 relaxation of a slab in our DFT code (138 atoms): 83 s on 16 vCPUs (AMD EPYC).", "rev-vdW-DF2 single point on a slab in our DFT code, with a search for lower electronic states, 3 runs (138 to 180 atoms): 58 to 1,431 s each on 16 vCPUs (AMD EPYC, Intel Xeon).", "r²SCAN+rVV10 single point on a slab in our DFT code, with a search for lower electronic states, 2 runs (138 to 180 atoms): 311 to 414 s each on 16 vCPUs (AMD EPYC).", "optB88-vdW single point on a slab in our DFT code, with a search for lower electronic states, 2 runs (138 to 180 atoms): 211 to 238 s each on 16 vCPUs (Intel Xeon).", "RPBE single point on a slab in our DFT code, with a search for lower electronic states, 2 runs (138 to 180 atoms): 166 to 262 s each on 16 vCPUs (Intel Xeon).", "searches for saddles and their ends with a learned potential, and not DFT (180 atoms): 30 s on one shared H100.", "rev-vdW-DF2 force constants of an adsorbate by finite differences in our DFT code, 7 runs (180 atoms): 1,044 to 1,698 s each on 16 vCPUs (AMD EPYC, Intel Xeon)."]}